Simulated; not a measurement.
{"formula": "CaEu2I6", "space_group": "P-31m", "property": "relaxed structure and formation energy", "method": {"name": "r²SCAN+rVV10", "program": "our DFT code"}, "notes": ["A learned potential took the relaxation's first steps, and DFT finished it. No distortion of lower symmetry was looked for, except any that an order of spins or orbitals brings, so the crystal may be unstable against one.", "The values with spin–orbit coupling rest on a further run, with no atom moved and the spins started along c. All the others leave it out. In our tests on six compounds, our DFT code and VASP differed by 0.01 eV per atom on average in the coupling's effect on the formation energy.", "The hull is built from a list of measured and predicted phases of these elements, in the same method. Most of those were relaxed by a learned potential and then loosely by DFT, which in a few left the potential's cell as it was.", "r²SCAN can make the volume of a compound of divalent Eu 5% too small.", "With spin–orbit coupling a gap in r²SCAN+rVV10 is usually too narrow, so it needn't be nearer the real one than the gap without.", "r²SCAN+rVV10 can choose the wrong magnetic order, or give one to a crystal that really has none."], "caution": "Some of these results are doubtful; see the notes after them.", "values": {"formation_energy_eV_per_atom": -1.809, "energy_above_hull_meV_per_atom": 45, "cohesive_energy_eV_per_atom": 3.56, "band_gap_eV": 1.23, "gap_is_direct": false, "least_direct_gap_eV": 1.26, "density_g_per_cm3": 4.77, "volume_Å3_per_atom": 42.75, "magnetic_order": "ferromagnetic", "kind_of_order_is_decided_in_this_method": false, "net_moment_μB_per_formula_unit": 14.0, "formation_energy_with_spin_orbit_eV_per_atom": -1.787, "band_gap_with_spin_orbit_eV": 0.96, "dimensions_of_bonding": 3, "is_polar": false, "nearest_neighbours_Å": {"Ca–I": 3.14, "Eu–I": 3.22}, "neighbours": {"Ca": "6 I at 3.14 Å [CaI₆ octahedron, angles 86 to 94°]", "Eu": "6 I at 3.22 Å [EuI₆ octahedron]", "I": "1 Ca at 3.14 Å and 2 Eu at 3.22 Å"}, "lowest_mixture_of_other_formulas": [{"formula": "EuI2", "space_group": "Pnma", "share_of_atoms": 0.667, "formation_energy_eV_per_atom": -1.856, "structure_is_from": "the Materials Project"}, {"formula": "CaI2", "space_group": "P-3m1", "share_of_atoms": 0.333, "formation_energy_eV_per_atom": -1.849, "structure_is_from": "the Materials Project"}], "energy_above_that_mixture_meV_per_atom": 45}, "structure": {"cell": {"a": 7.933, "c": 7.059}, "sites": [["Ca", "1a", 0, 0, 0], ["Eu", "2d", "1/3", "2/3", 0.5], ["I", "6k", 0.3327, 0, 0.2398]], "relaxed_in": "r²SCAN+rVV10", "before_relaxation": {"source": "a calculated one from the Alexandria database", "space_group": "P-31m", "cell": {"a": 8.055, "c": 7.158}, "sites": [["Ca", "1a", 0, 0, 0], ["Eu", "2d", "1/3", "2/3", 0.5], ["I", "6k", 0.3314, 0, 0.2432]]}}, "notes_on_the_results": {"notes": ["Through its 6 I, Ca shares corners with 12 Eu. Through its 6 I, Eu shares edges with 3 Eu, and corners with 6 Ca.", "The formation energy is relative to fcc Ca, distorted bcc Eu (antiferromagnetic in r²SCAN+rVV10) and solid I₂.", "Another structure of this formula, one built by analogy in space group P2_1/c, lies 31 meV per atom below the crystal. That structure has a formation energy of −1.840 eV per atom and 38.8 Å³ per atom, and is listed with 18 atoms in its primitive cell. On its own mesh of k-points, that structure's gap is 1.6 eV in r²SCAN+rVV10 (a full calculation may find another magnetic order, and a gap that differs by about 1 eV).", "The magnetic order is undecided, since the lowest states are too close to rank with confidence.", "The gap depends on the order: in r²SCAN+rVV10 and on the same k-points, another state, with opposed spins and no net moment, has a gap that is 0.11 eV wider.", "The band gap is indirect, from Γ to M. Both edges of the gap belong to the majority spin. The least direct gap within one spin lies at M. r²SCAN puts europium's filled 4f states too high, so the real gap may be much wider than r²SCAN's."], "on_the_method": {"known_error": "On compounds with a large volume per atom in our tests, it missed measured formation enthalpies by 0.06 eV per atom and volumes by 1.7% on average. Its competing phases and elements may have used any of our builds. Put on one zero, their energies agreed within 0.13 meV per atom in nine of ten, but about one magnetic run in fifty ended in another state."}}, "run_times": {"relaxation_and_ground_state": ["The learned potential PET-OMat, first guess at the structure, which DFT may not use (9 atoms): 8 s on 4 vCPUs (Intel Xeon).", "Our DFT code, r²SCAN+rVV10 single point, 6 runs (spin-polarised): from 22 s (9 atoms, 3×3×3 k-mesh, light settings) to 36 s (18 atoms, 12 k-points, light settings) on 4 vCPUs (Intel Xeon), summing to 2.9 min.", "Our DFT code, r²SCAN+rVV10 single point, 4 runs (18 atoms, 12 k-points, spin-polarised, light settings): 7 to 15 s each on 16 vCPUs, summing to 44 s.", "Our DFT code, r²SCAN+rVV10 relaxation, 3 runs (spin-polarised): from 15 s (9 atoms, 150 k-points, 2 steps) to 27 s (9 atoms, 36 k-points, 6 steps) on 16 vCPUs, summing to 62 s.", "Our DFT code, r²SCAN+rVV10 single point with band energies, 3 runs (9 atoms, 150 k-points, spin-polarised): from 12 s (bands at 21 k-points) to 30 s (bands at 38 k-points) on 16 vCPUs, summing to 67 s.", "Our DFT code, r²SCAN+rVV10 single point with band energies (9 atoms, 3×3×3 k-mesh, bands at 13 k-points, spin-polarised): 36 s on 4 vCPUs (Intel Xeon).", "Our DFT code, r²SCAN+rVV10+SOC single point with band energies, 2 runs (9 atoms, 3×3×3 k-mesh): 20 s (with a search for the band edges over many further k-points) and 37 s (bands at 13 k-points) on 16 vCPUs (Intel Xeon).", "Together these used 76 vCPU-minutes."]}}